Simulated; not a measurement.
{"formula": "La4RuRh2", "space_group": "C2/m", "property": "electron–phonon coupling and superconductivity", "method": {"name": "Harmonic phonons and their coupling to the electrons by linear response in r²SCAN, without spin–orbit coupling, and then the isotropic Eliashberg equations, with an assumed μ* of 0.13, the conventional value (arXiv:cond-mat/9604124), which we take at the phonons' root mean square energy", "program": "dft", "known_error": "In our tests on 39 superconductors it gave 0.3 to 5.5 times the measured transition temperature, and typically 1.3 times, on 20 its λ was typically 1.5 times the value inferred from experiment, and a few metals that hardly superconduct, or don't, got transitions of up to 12 K."}, "notes": ["The mesh of phonons stands for a supercell 13 Å wide. The electrons' smearing of 0.4 eV, with which the phonons were calculated, can hide a weak charge-density wave. For the sums over the Fermi surface, the phonons and their coupling were interpolated onto a much denser mesh.", "A transition temperature of zero means that none was found down to 0.1 K.", "Our own script gets the gap at 0 K, which is Δ and not 2Δ, from the isotropic transition by Mitrović's fit, the coherence length from that gap, and the penetration depth from λ and the plasma energy, as means over directions for a crystal without defects."], "caution": "Some of these results are doubtful; see the notes after them.", "values": {"electron_phonon_coupling_lambda": 0.4, "lambda_by_the_element_that_moves": {"La": 0.24, "Ru": 0.05, "Rh": 0.11}, "three_lowest_branches_share_of_lambda_percent": 29, "most_strongly_coupled_share_of_the_zone_that_gives_half_of_lambda_percent": 37, "superconducting_temperature_K": 0.17, "superconducting_temperature_at_other_mu_star_K": {"0.10": 0.39, "0.16": 0}, "superconducting_temperature_anisotropic_K": 0.16, "superconducting_temperature_by_mcmillans_formula_K": 0.19, "superconducting_temperature_by_allen_and_dynes_formula_K": 0.2, "superconducting_gap_meV": 0.025, "london_penetration_depth_nm": 89, "coherence_length_nm": 2300, "sommerfeld_coefficient_with_phonon_enhancement_mJ_per_K2_per_mol_of_formula_units": 11, "states_of_both_spins_at_fermi_level_per_eV_per_atom": 0.46, "plasma_energy_eV": 2.6, "root_mean_square_fermi_speed_1e6_m_per_s": 0.39, "coupling_weighted_logarithmic_mean_phonon_energy_meV": 8.5, "coupling_weighted_root_mean_square_phonon_energy_meV": 9.9, "lambda_times_mean_square_phonon_energy_meV2": 39, "phonon_energy_below_which_half_of_lambda_lies_meV": 8.7, "highest_phonon_energy_meV": 20}, "structure": {"cell": {"a": 11.754, "b": 4.321, "c": 8.951, "beta": 127.8}, "sites": [["La", "4i", 0.0803, 0, 0.3781], ["La", "4i", 0.3122, 0, 0.9098], ["Ru", "2a", 0, 0, 0], ["Rh", "4i", 0.3389, 0, 0.3544]], "relaxed_in": "r²SCAN", "starting_structure": "a calculated one from the Alexandria database"}, "ground_state": {"method": "r²SCAN", "program": "dft", "energy_above_hull_meV_per_atom": 38, "magnetic_order": "none"}, "notes_on_the_results": {"notes": ["The density of states is averaged over much less than 0.1 eV, and a mean over that range differs from it.", "The anisotropic transition temperature is from equations that let the gap vary over the Fermi surface, and follow the density of states away from the Fermi level. At a quarter of that temperature, the middle 90% of the states at the Fermi level have gaps of 0.020 to 0.028 meV, a spread of 36% of their mean. With a transition under 1 K, that spread is unsure, and isn't among the values.", "With an eighth of the points on the mesh for the Fermi surface, λ comes out within 1%, and the transition within 0.1 K. The full mesh's density of states is within 3% of the converged one. The phonons' own mesh wasn't refined. At q = (0, 0, 0.5), q = (0.5, 0.5, 0), q = (0.5, 0.5, −0.5), q = (0.5, 0.5, −1) and q = (1, 0, 0) in the reciprocal axes of the cell that is given, where a distortion would double the primitive cell, the phonons are merely interpolated, so an instability there could be missed."]}, "run_times": {"this_property": ["r²SCAN single point (7 atoms, 48 k-points): 8 s on 4 vCPUs (Intel Xeon).", "r²SCAN single point (7 atoms, 540 k-points): 13 s on 16 vCPUs (Intel Xeon).", "r²SCAN relaxation (7 atoms, 240 k-points, 2 steps): 5 s on 16 vCPUs (AMD EPYC).", "r²SCAN DFPT electron–phonon coupling with its ground state, Boltzmann resistivity and Eliashberg equations (7 atoms, 324 k-points, 12-point q-mesh, 6,144-point fine k- and q-mesh): 54 min on 60 vCPUs (Intel Xeon).", "Together these used 54 vCPU-hours."]}}